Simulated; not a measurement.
{"formula": "Pt2SbSe3", "space_group": "P-3m1", "property": "Bader charges", "method": {"name": "r²SCAN, with Bader's analysis of the density", "program": "our DFT code", "known_error": "In our tests on over 100 crystals, our DFT code's and VASP's mean charges of an element differed by 0.01 e in the median, and by about 0.3 e at most, in perchlorates, where our DFT code's match a calculation with all the electrons."}, "notes": ["Sites are numbered by element in the order of the structure's list, and are given only where an element's atoms differ by 0.05 e or more.", "A Bader charge is not an oxidation state: in a salt it's usually smaller, and in an alloy it also counts how the atoms share the space.", "Our own script averages the atoms' charges, and gives any maximum of the density on a bond between two like atoms of a non-metal or metalloid to those atoms.", "Electrons between the atoms, as in an electride, count as an atom's unless the density has a maximum there.", "The values leave out spin–orbit coupling."], "values": {"mean_charges_e": {"Pt": -0.11, "Sb": 0.63, "Se": -0.14}, "charges_of_unlike_sites_e": {"Pt1": 0.08, "Pt2": -0.18}, "mean_basin_volumes_Å3": {"Pt": 19.6, "Sb": 23.6, "Se": 22.1}}, "structure": {"cell": {"a": 7.684, "c": 5.052}, "sites": [["Pt", "1a", 0, 0, 0], ["Pt", "3e", 0.5, 0, 0], ["Sb", "2d", "1/3", "2/3", 0.3152], ["Se", "6i", 0.1722, 0.8278, 0.7588]], "relaxed_in": "r²SCAN", "starting_structure": "a calculated one from the Alexandria database"}, "ground_state": {"method": "r²SCAN", "program": "our DFT code", "energy_above_hull_meV_per_atom": 89, "magnetic_order": "none"}, "run_times": {"this_property": ["Our DFT code, r²SCAN single point with Bader charges (12 atoms, 480 k-points): 14 s on 16 vCPUs (Intel Xeon)."]}}